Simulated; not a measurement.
{"material": "amorphous Si₀.₆Sc₀.₄O₁.₈ on Ge", "family": "amorphous insulators on silicon, germanium and other cubic channels", "design": {"channel": "Ge", "host": "Si", "guest": "Sc", "share": 0.4, "nitrogen": 0}, "what": "one periodic stack of amorphous Si₀.₆Sc₀.₄O₁.₈ and Ge(001), with two interfaces", "formula": "Sc20Ge88O106Si30", "method": "A stack is periodic, with two abrupt interfaces on Ge(001), and has no native oxide, interlayer, hydrogen or fixed charge. The insulator has just enough extra anions to take the electrons of the faces' cut bonds. The insulator was melted and quenched between the faces by the learned potential PET-MAD, with every mass set to 25 u, under restraints that keep the channel whole, its back bonds free of anions, the anions apart and the film unpolarised. Then r²SCAN relaxed it for up to about eight steps at one k-point, with the channel's inner planes held, and lined up the two sides by the potentials at their atoms. The insulator's edges are medians over 6 cells of the glass alone, which PET-MAD quenched and r²SCAN relaxed. They are from PBE0 with 1/ε∞ of exact exchange, in one snapshot of PET-MAD's zero-point and 300 K vibrations. The channel's edges are HSE06's at r²SCAN's lattice, with the valence edge raised as spin–orbit coupling raises r²SCAN's. The code is our DFT code, but for the channel's lattice and spin–orbit shift and the glass's ε∞, which are VASP's.", "check_against_measurements": {"summary": "This method failed its check, against internal photoemission from one group on 12 channels and photoemission from seven groups on silicon. Between channels, a change in the insulator's conduction edge over the channel's valence edge was 0.68 eV off (root mean square), where 0.5 was allowed and predicting no change gives 0.70. A change of insulator was 0.69 eV off for electrons, against 0.64, and 0.87 for holes, against 0.92. Without silica, both were about twice as far off as predicting no change. Against internal photoemission, the conduction edges of insulators other than silica lay 0.5 eV too low on silicon, on average, and 0.5 eV too high on germanium. Barriers for holes were 0.7 eV too high on average, and Al₂O₃'s and HfO₂'s on silicon 0.9 to 2.3 eV too high. Nine of the alloy channels weren't compared, SiGe among them. The channel's gap, which the barrier for electrons subtracts, is unchecked, as are the density, the permittivity and the bonds.", "properties": {}}, "caveats": ["The potential feels no long-range field, and it sets where the ions near the interface end up, and so the interface's dipole. Melting eight pairs again in r²SCAN moved their mean barriers by up to 0.7 eV, and the standard errors leave that out.", "A stack has a gap if r²SCAN gives it over 0.3 eV at its one k-point. The others are averaged in, and the mean is unsound if they are the majority.", "By our own rule, a cell is partly crystallised if its cations' strongest Bragg peak is over half a perfect crystal's. Glassy ones have 0.15 to 0.4 of it, and some lie between.", "The hybrid's gaps of these glasses can miss those of real films by about 2 eV either way. Silica's is 9.9 eV against a measured 8.9 (Afanas'ev and Stesmans, 2000)."], "this_stack": {"electron_barrier_ev": 3.546, "hole_barrier_ev": 3.689, "r2scan_gap_at_one_k_point_ev": 0.798}, "mean_of_all_stacks": {"electron_barrier_ev": 3.606, "hole_barrier_ev": 3.629, "percent_with_a_gap": 90.0}, "partly_crystallised": false, "strongest_bragg_peak_of_the_cations": 0.222, "mean_atom_of_the_channel_faces": {"bonds_to_insulator_anions": 2.0, "bonds_to_insulator_cations": 0.0, "bonds_along_the_face": 0.0, "share_with_under_four_bonds": 0.0}, "largest_force_left_ev_angstrom": 0.073, "quench_ps": 13.8, "structure_from_learned_potential": {"lattice_angstrom": [[11.361, 0.0, 0.0], [0.0, 11.361, 0.0], [0.0, 0.0, 33.42]], "sites_fractional": [["Ge", 0.9547, 0.9561, 0.4282], ["Ge", 0.2488, 0.2502, 0.4234], ["Ge", 0.0384, 0.5239, 0.4279], ["Ge", 0.238, 0.744, 0.4205], ["Ge", 0.5274, 0.0219, 0.426], ["Ge", 0.7235, 0.2421, 0.4287], ["Ge", 0.5437, 0.5406, 0.4327], ["Ge", 0.7496, 0.7485, 0.4189], ["Ge", 0.1303, 0.3807, 0.3819], ["Ge", 0.3744, 0.1192, 0.3841], ["Ge", 0.1139, 0.8774, 0.3825], ["Ge", 0.3872, 0.6266, 0.3858], ["Ge", 0.6211, 0.3833, 0.3858], ["Ge", 0.8701, 0.1253, 0.3879], ["Ge", 0.627, 0.8817, 0.3806], ["Ge", 0.8808, 0.6156, 0.3842], ["Ge", 0.9989, 0.2498, 0.343], ["Ge", 0.247, 0.999, 0.3411], ["Ge", 0.9978, 0.7464, 0.3403], ["Ge", 0.2584, 0.5043, 0.3409], ["Ge", 0.4975, 0.2524, 0.3423], ["Ge", 0.754, 0.0058, 0.3402], ["Ge", 0.5007, 0.7531, 0.3406], ["Ge", 0.751, 0.4965, 0.3415], ["Ge", 0.125, 0.125, 0.2974], ["Ge", 0.375, 0.375, 0.2974], ["Ge", 0.125, 0.625, 0.2974], ["Ge", 0.375, 0.875, 0.2974], ["Ge", 0.625, 0.125, 0.2974], ["Ge", 0.875, 0.375, 0.2974], ["Ge", 0.625, 0.625, 0.2974], ["Ge", 0.875, 0.875, 0.2974], ["Ge", 0.0, 0.0, 0.255], ["Ge", 0.25, 0.25, 0.255], ["Ge", 0.0, 0.5, 0.255], ["Ge", 0.25, 0.75, 0.255], ["Ge", 0.5, 0.0, 0.255], ["Ge", 0.75, 0.25, 0.255], ["Ge", 0.5, 0.5, 0.255], ["Ge", 0.75, 0.75, 0.255], ["Ge", 0.125, 0.375, 0.2125], ["Ge", 0.375, 0.125, 0.2125], ["Ge", 0.125, 0.875, 0.2125], ["Ge", 0.375, 0.625, 0.2125], ["Ge", 0.625, 0.375, 0.2125], ["Ge", 0.875, 0.125, 0.2125], ["Ge", 0.625, 0.875, 0.2125], ["Ge", 0.875, 0.625, 0.2125], ["Ge", 0.0, 0.25, 0.17], ["Ge", 0.25, 0.0, 0.17], ["Ge", 0.0, 0.75, 0.17], ["Ge", 0.25, 0.5, 0.17], ["Ge", 0.5, 0.25, 0.17], ["Ge", 0.75, 0.0, 0.17], ["Ge", 0.5, 0.75, 0.17], ["Ge", 0.75, 0.5, 0.17], ["Ge", 0.125, 0.125, 0.1275], ["Ge", 0.375, 0.375, 0.1275], ["Ge", 0.125, 0.625, 0.1275], ["Ge", 0.375, 0.875, 0.1275], ["Ge", 0.625, 0.125, 0.1275], ["Ge", 0.875, 0.375, 0.1275], ["Ge", 0.625, 0.625, 0.1275], ["Ge", 0.875, 0.875, 0.1275], ["Ge", 0.0048, 0.9956, 0.0844], ["Ge", 0.2514, 0.2484, 0.0842], ["Ge", 0.0043, 0.5002, 0.0881], ["Ge", 0.2601, 0.7402, 0.0883], ["Ge", 0.5078, 0.9929, 0.0804], ["Ge", 0.76, 0.2402, 0.0848], ["Ge", 0.5077, 0.4943, 0.0854], ["Ge", 0.7564, 0.7463, 0.08], ["Ge", 0.1227, 0.3782, 0.046], ["Ge", 0.3814, 0.1325, 0.0409], ["Ge", 0.1412, 0.8672, 0.0484], ["Ge", 0.3845, 0.6202, 0.0451], ["Ge", 0.6354, 0.369, 0.0452], ["Ge", 0.8865, 0.1168, 0.0392], ["Ge", 0.6316, 0.8591, 0.0312], ["Ge", 0.9014, 0.6227, 0.0411], ["Ge", 0.9945, 0.2718, 0.9997], ["Ge", 0.2731, 0.9795, 0.0063], ["Ge", 0.0605, 0.7294, 0.9993], ["Ge", 0.2478, 0.5033, 0.0059], ["Ge", 0.5321, 0.236, 0.9998], ["Ge", 0.7439, 0.0193, 0.9931], ["Ge", 0.465, 0.749, 0.9924], ["Ge", 0.7833, 0.4743, 0.0079], ["Si", 0.9749, 0.2313, 0.6449], ["O", 0.716, 0.1035, 0.608], ["Si", 0.9687, 0.7665, 0.7039], ["O", 0.4749, 0.8786, 0.6009], ["O", 0.2994, 0.3078, 0.7266], ["Sc", 0.341, 0.4173, 0.7704], ["O", 0.3599, 0.2231, 0.9076], ["O", 0.307, 0.7182, 0.5893], ["Sc", 0.7634, 0.9036, 0.7317], ["Si", 0.0769, 0.0068, 0.6816], ["O", 0.7666, 0.6023, 0.6168], ["Si", 0.5004, 0.2299, 0.9056], ["O", 0.1712, 0.4886, 0.6815], ["Sc", 0.7609, 0.101, 0.8888], ["Si", 0.0464, 0.0828, 0.8652], ["O", 0.4885, 0.0923, 0.6326], ["O", 0.1508, 0.1902, 0.4589], ["O", 0.28, 0.1591, 0.666], ["Sc", 0.9206, 0.3178, 0.9139], ["O", 0.9316, 0.2799, 0.6886], ["O", 0.9192, 0.7309, 0.6596], ["O", 0.1591, 0.1771, 0.8616], ["O", 0.2955, 0.8081, 0.4636], ["O", 0.0146, 0.0058, 0.4741], ["O", 0.2703, 0.4984, 0.4911], ["Si", 0.6208, 0.3322, 0.7284], ["Si", 0.7555, 0.5821, 0.8232], ["O", 0.0887, 0.2618, 0.7908], ["O", 0.3762, 0.3248, 0.529], ["Si", 0.5317, 0.9226, 0.7124], ["O", 0.6228, 0.1111, 0.0066], ["O", 0.6252, 0.1298, 0.4459], ["O", 0.0492, 0.8193, 0.9557], ["O", 0.0889, 0.6944, 0.712], ["O", 0.7548, 0.2269, 0.5436], ["O", 0.8669, 0.3561, 0.9802], ["O", 0.6641, 0.4989, 0.9074], ["O", 0.4307, 0.0213, 0.7155], ["Sc", 0.5015, 0.2621, 0.6365], ["O", 0.65, 0.2212, 0.7573], ["Sc", 0.2624, 0.2769, 0.5691], ["O", 0.5275, 0.6455, 0.7285], ["O", 0.8193, 0.0522, 0.7594], ["O", 0.2463, 0.8332, 0.9168], ["O", 0.6031, 0.8849, 0.7524], ["O", 0.0071, 0.3981, 0.8619], ["O", 0.1201, 0.1213, 0.5333], ["Si", 0.1954, 0.5974, 0.7102], ["Si", 0.322, 0.9761, 0.8044], ["Si", 0.994, 0.6954, 0.8276], ["O", 0.6984, 0.1147, 0.8271], ["O", 0.644, 0.3325, 0.6061], ["O", 0.735, 0.4445, 0.8365], ["Sc", 0.994, 0.1149, 0.7697], ["O", 0.4828, 0.9488, 0.4695], ["Si", 0.2043, 0.012, 0.5496], ["O", 0.07, 0.9766, 0.8967], ["Si", 0.8378, 0.2999, 0.5125], ["Sc", 0.1417, 0.7248, 0.5782], ["O", 0.6691, 0.6058, 0.7864], ["O", 0.4755, 0.8183, 0.6838], ["Si", 0.882, 0.4079, 0.7054], ["O", 0.264, 0.9414, 0.848], ["O", 0.4982, 0.4819, 0.4796], ["O", 0.1398, 0.8968, 0.5656], ["O", 0.7414, 0.3971, 0.715], ["Si", 0.1342, 0.914, 0.9334], ["O", 0.2474, 0.0981, 0.7901], ["O", 0.4652, 0.8736, 0.8802], ["O", 0.0411, 0.467, 0.4771], ["O", 0.3792, 0.88, 0.9876], ["O", 0.2289, 0.5547, 0.7563], ["Si", 0.0459, 0.512, 0.8886], ["O", 0.3077, 0.7066, 0.8609], ["O", 0.5458, 0.276, 0.9497], ["Si", 0.3787, 0.4053, 0.4892], ["O", 0.4292, 0.8025, 0.5275], ["Sc", 0.2743, 0.6962, 0.7966], ["O", 0.065, 0.2699, 0.9507], ["O", 0.9134, 0.8064, 0.8404], ["O", 0.8986, 0.5871, 0.8131], ["O", 0.1156, 0.6293, 0.5313], ["O", 0.8302, 0.7739, 0.9175], ["O", 0.1802, 0.4877, 0.9044], ["O", 0.3006, 0.4087, 0.9687], ["Si", 0.5432, 0.5693, 0.7679], ["O", 0.0171, 0.0389, 0.8208], ["O", 0.95, 0.4417, 0.7455], ["O", 0.9821, 0.9114, 0.6999], ["O", 0.7631, 0.3265, 0.4715], ["O", 0.8641, 0.7612, 0.7361], ["O", 0.9021, 0.4984, 0.669], ["O", 0.3627, 0.3245, 0.4489], ["Si", 0.3761, 0.8852, 0.4935], ["Si", 0.4369, 0.7613, 0.5745], ["Si", 0.2036, 0.2175, 0.8163], ["O", 0.1013, 0.7175, 0.7994], ["Si", 0.1403, 0.5049, 0.5111], ["O", 0.94, 0.5067, 0.9219], ["O", 0.5073, 0.5918, 0.6543], ["O", 0.8769, 0.2718, 0.6105], ["Sc", 0.6094, 0.9771, 0.625], ["O", 0.7265, 0.5899, 0.9795], ["O", 0.5338, 0.6574, 0.5749], ["Si", 0.3305, 0.8437, 0.8752], ["O", 0.5395, 0.4257, 0.7561], ["O", 0.945, 0.2173, 0.4966], ["Si", 0.4545, 0.6768, 0.6879], ["O", 0.4195, 0.6681, 0.9495], ["O", 0.298, 0.3208, 0.817], ["O", 0.0029, 0.0935, 0.6507], ["O", 0.1709, 0.6255, 0.978], ["O", 0.9373, 0.1566, 0.8845], ["Sc", 0.7836, 0.6087, 0.9253], ["O", 0.6501, 0.6514, 0.4463], ["O", 0.8491, 0.8485, 0.4453], ["O", 0.0877, 0.3044, 0.6265], ["O", 0.5425, 0.2965, 0.6911], ["O", 0.2743, 0.0902, 0.5835], ["O", 0.8629, 0.2429, 0.7902], ["Si", 0.7425, 0.2331, 0.5919], ["O", 0.5426, 0.3291, 0.8724], ["Sc", 0.564, 0.9876, 0.8495], ["O", 0.4522, 0.0251, 0.8086], ["O", 0.4265, 0.5757, 0.7953], ["O", 0.7859, 0.0531, 0.945], ["O", 0.758, 0.2886, 0.8946], ["Sc", 0.3287, 0.0103, 0.6352], ["O", 0.0483, 0.641, 0.8695], ["Si", 0.6695, 0.3915, 0.8779], ["O", 0.1859, 0.0149, 0.9632], ["Sc", 0.6068, 0.546, 0.6095], ["O", 0.1105, 0.084, 0.722], ["Si", 0.7481, 0.1564, 0.7848], ["Sc", 0.2964, 0.1306, 0.7233], ["O", 0.1268, 0.6486, 0.4381], ["O", 0.31, 0.8578, 0.7782], ["O", 0.0007, 0.5888, 0.6047], ["Sc", 0.2762, 0.6429, 0.9202], ["O", 0.1376, 0.4026, 0.5478], ["O", 0.6522, 0.9553, 0.6842], ["Si", 0.0567, 0.1346, 0.4897], ["Si", 0.8934, 0.6075, 0.6372], ["Sc", 0.9569, 0.3853, 0.7999], ["O", 0.3144, 0.6647, 0.6953], ["O", 0.2939, 0.9873, 0.5127], ["Sc", 0.229, 0.3176, 0.9248], ["O", 0.3477, 0.338, 0.6175], ["O", 0.7296, 0.9244, 0.8671], ["O", 0.185, 0.9416, 0.661], ["O", 0.5705, 0.109, 0.8946], ["Si", 0.8031, 0.8054, 0.872], ["Sc", 0.9928, 0.4213, 0.5831], ["O", 0.7338, 0.6793, 0.8582], ["O", 0.8845, 0.4095, 0.5386], ["Sc", 0.2371, 0.3358, 0.6659]]}, "structure_after_r2scan": {"lattice_angstrom": [[11.361, 0.0, 0.0], [0.0, 11.361, 0.0], [0.0, 0.0, 33.42]], "sites_fractional": [["Ge", 0.9497, 0.9555, 0.4253], ["Ge", 0.2415, 0.2501, 0.4221], ["Ge", 0.0358, 0.5246, 0.425], ["Ge", 0.231, 0.7448, 0.418], ["Ge", 0.5191, 0.0223, 0.4252], ["Ge", 0.7167, 0.2408, 0.4252], ["Ge", 0.5392, 0.5399, 0.4308], ["Ge", 0.7449, 0.7479, 0.4168], ["Ge", 0.1284, 0.3814, 0.3804], ["Ge", 0.3676, 0.1187, 0.3837], ["Ge", 0.1088, 0.8768, 0.3806], ["Ge", 0.3828, 0.6279, 0.3858], ["Ge", 0.6161, 0.3835, 0.3841], ["Ge", 0.8661, 0.125, 0.387], ["Ge", 0.6207, 0.8822, 0.3803], ["Ge", 0.8764, 0.6147, 0.3832], ["Ge", 0.9974, 0.2484, 0.3419], ["Ge", 0.2446, 0.9973, 0.3398], ["Ge", 0.9952, 0.7439, 0.339], ["Ge", 0.2581, 0.5043, 0.34], ["Ge", 0.4938, 0.2504, 0.3414], ["Ge", 0.751, 0.0041, 0.3395], ["Ge", 0.4981, 0.7513, 0.3398], ["Ge", 0.7487, 0.4953, 0.3401], ["Ge", 0.125, 0.125, 0.2974], ["Ge", 0.375, 0.375, 0.2974], ["Ge", 0.125, 0.625, 0.2974], ["Ge", 0.375, 0.875, 0.2974], ["Ge", 0.625, 0.125, 0.2974], ["Ge", 0.875, 0.375, 0.2974], ["Ge", 0.625, 0.625, 0.2974], ["Ge", 0.875, 0.875, 0.2974], ["Ge", 0.0, 0.0, 0.255], ["Ge", 0.25, 0.25, 0.255], ["Ge", 0.0, 0.5, 0.255], ["Ge", 0.25, 0.75, 0.255], ["Ge", 0.5, 0.0, 0.255], ["Ge", 0.75, 0.25, 0.255], ["Ge", 0.5, 0.5, 0.255], ["Ge", 0.75, 0.75, 0.255], ["Ge", 0.125, 0.375, 0.2125], ["Ge", 0.375, 0.125, 0.2125], ["Ge", 0.125, 0.875, 0.2125], ["Ge", 0.375, 0.625, 0.2125], ["Ge", 0.625, 0.375, 0.2125], ["Ge", 0.875, 0.125, 0.2125], ["Ge", 0.625, 0.875, 0.2125], ["Ge", 0.875, 0.625, 0.2125], ["Ge", 0.0, 0.25, 0.17], ["Ge", 0.25, 0.0, 0.17], ["Ge", 0.0, 0.75, 0.17], ["Ge", 0.25, 0.5, 0.17], ["Ge", 0.5, 0.25, 0.17], ["Ge", 0.75, 0.0, 0.17], ["Ge", 0.5, 0.75, 0.17], ["Ge", 0.75, 0.5, 0.17], ["Ge", 0.125, 0.125, 0.1275], ["Ge", 0.375, 0.375, 0.1275], ["Ge", 0.125, 0.625, 0.1275], ["Ge", 0.375, 0.875, 0.1275], ["Ge", 0.625, 0.125, 0.1275], ["Ge", 0.875, 0.375, 0.1275], ["Ge", 0.625, 0.625, 0.1275], ["Ge", 0.875, 0.875, 0.1275], ["Ge", 0.0003, 0.0001, 0.0845], ["Ge", 0.2479, 0.251, 0.0845], ["Ge", 0.0033, 0.5017, 0.0875], ["Ge", 0.2561, 0.7434, 0.0882], ["Ge", 0.504, 0.9949, 0.0801], ["Ge", 0.7561, 0.2435, 0.0843], ["Ge", 0.5028, 0.4983, 0.0856], ["Ge", 0.7517, 0.7493, 0.0806], ["Ge", 0.1202, 0.3795, 0.0437], ["Ge", 0.3724, 0.1329, 0.0408], ["Ge", 0.1351, 0.8711, 0.0487], ["Ge", 0.3793, 0.6242, 0.044], ["Ge", 0.6286, 0.3729, 0.045], ["Ge", 0.8804, 0.1195, 0.0375], ["Ge", 0.626, 0.8618, 0.0305], ["Ge", 0.8948, 0.6256, 0.0422], ["Ge", 0.9822, 0.2793, 0.9987], ["Ge", 0.2634, 0.982, 0.0054], ["Ge", 0.0458, 0.7382, 0.0009], ["Ge", 0.2375, 0.5153, 0.0043], ["Ge", 0.523, 0.238, 0.0014], ["Ge", 0.7337, 0.0235, 0.9923], ["Ge", 0.4552, 0.7572, 0.992], ["Ge", 0.7739, 0.4823, 0.0084], ["Si", 0.9454, 0.2435, 0.6428], ["O", 0.6525, 0.1549, 0.6082], ["Si", 0.937, 0.7719, 0.6994], ["O", 0.4322, 0.9015, 0.6], ["O", 0.2752, 0.3078, 0.7241], ["Sc", 0.3074, 0.4186, 0.768], ["O", 0.3324, 0.2313, 0.9097], ["O", 0.2828, 0.7235, 0.5894], ["Sc", 0.7286, 0.9079, 0.726], ["Si", 0.0383, 0.0147, 0.6795], ["O", 0.7475, 0.6121, 0.6127], ["Si", 0.4733, 0.2372, 0.9076], ["O", 0.1366, 0.4864, 0.6806], ["Sc", 0.7314, 0.1056, 0.8876], ["Si", 0.0182, 0.0853, 0.866], ["O", 0.4453, 0.1076, 0.6342], ["O", 0.1357, 0.1989, 0.457], ["O", 0.2268, 0.1611, 0.6655], ["Sc", 0.8937, 0.3227, 0.9134], ["O", 0.8991, 0.2935, 0.6854], ["O", 0.9022, 0.7415, 0.6532], ["O", 0.1309, 0.179, 0.8606], ["O", 0.286, 0.8174, 0.4599], ["O", 0.01, 0.0057, 0.471], ["O", 0.2637, 0.4972, 0.4889], ["Si", 0.5942, 0.3382, 0.7261], ["Si", 0.719, 0.5861, 0.8218], ["O", 0.0549, 0.2587, 0.7897], ["O", 0.3714, 0.3257, 0.5274], ["Si", 0.4936, 0.9217, 0.706], ["O", 0.6088, 0.1098, 0.0047], ["O", 0.6199, 0.1293, 0.4434], ["O", 0.0205, 0.8293, 0.9585], ["O", 0.0564, 0.6989, 0.7095], ["O", 0.735, 0.2378, 0.5402], ["O", 0.8527, 0.3612, 0.9802], ["O", 0.6408, 0.5045, 0.9083], ["O", 0.3857, 0.0145, 0.7079], ["Sc", 0.496, 0.2714, 0.6308], ["O", 0.6184, 0.2233, 0.754], ["Sc", 0.253, 0.2759, 0.5661], ["O", 0.4947, 0.6438, 0.7258], ["O", 0.7828, 0.0511, 0.7584], ["O", 0.2154, 0.8288, 0.9171], ["O", 0.5677, 0.8888, 0.7458], ["O", 0.9721, 0.4038, 0.8597], ["O", 0.0984, 0.1254, 0.531], ["Si", 0.16, 0.5976, 0.7085], ["Si", 0.2875, 0.973, 0.8037], ["Si", 0.9549, 0.6996, 0.8241], ["O", 0.6625, 0.1204, 0.8257], ["O", 0.6244, 0.374, 0.5982], ["O", 0.6986, 0.4495, 0.8358], ["Sc", 0.959, 0.1106, 0.7702], ["O", 0.4713, 0.9568, 0.4699], ["Si", 0.1836, 0.0163, 0.5464], ["O", 0.045, 0.9824, 0.8985], ["Si", 0.8234, 0.3028, 0.5082], ["Sc", 0.1192, 0.7276, 0.5756], ["O", 0.632, 0.6098, 0.7853], ["O", 0.4434, 0.8119, 0.6792], ["Si", 0.8546, 0.4197, 0.7046], ["O", 0.2295, 0.9357, 0.847], ["O", 0.4921, 0.4817, 0.4776], ["O", 0.1211, 0.8985, 0.5611], ["O", 0.7156, 0.4073, 0.7167], ["Si", 0.1101, 0.9163, 0.9345], ["O", 0.2139, 0.096, 0.7891], ["O", 0.4304, 0.8789, 0.8801], ["O", 0.0368, 0.4636, 0.4738], ["O", 0.3748, 0.8904, 0.9863], ["O", 0.1926, 0.5559, 0.7549], ["Si", 0.0122, 0.5192, 0.8857], ["O", 0.2794, 0.7035, 0.8607], ["O", 0.5211, 0.2826, 0.9513], ["Si", 0.3732, 0.4047, 0.4873], ["O", 0.4008, 0.8137, 0.5273], ["Sc", 0.2388, 0.6961, 0.7961], ["O", 0.0477, 0.2794, 0.9488], ["O", 0.8736, 0.8118, 0.8354], ["O", 0.8601, 0.5916, 0.8098], ["O", 0.1034, 0.6225, 0.5302], ["O", 0.8044, 0.7807, 0.914], ["O", 0.1477, 0.4964, 0.8991], ["O", 0.283, 0.4531, 0.9581], ["Si", 0.509, 0.5702, 0.7656], ["O", 0.9854, 0.0391, 0.8221], ["O", 0.9267, 0.4456, 0.7446], ["O", 0.9425, 0.9186, 0.6974], ["O", 0.7506, 0.3317, 0.4672], ["O", 0.8249, 0.7617, 0.7287], ["O", 0.8712, 0.5158, 0.6697], ["O", 0.3571, 0.3218, 0.4476], ["Si", 0.3585, 0.8956, 0.4915], ["Si", 0.4079, 0.7785, 0.5747], ["Si", 0.1711, 0.2166, 0.8148], ["O", 0.0651, 0.7202, 0.7969], ["Si", 0.1331, 0.501, 0.5085], ["O", 0.9122, 0.5108, 0.9208], ["O", 0.475, 0.5857, 0.6518], ["O", 0.8496, 0.2855, 0.6074], ["Sc", 0.5676, 0.0022, 0.6208], ["O", 0.7126, 0.5957, 0.9801], ["O", 0.5164, 0.6883, 0.5769], ["Si", 0.2973, 0.8405, 0.8753], ["O", 0.5078, 0.4266, 0.7538], ["O", 0.9234, 0.2124, 0.4918], ["Si", 0.4214, 0.6716, 0.685], ["O", 0.4087, 0.6799, 0.9489], ["O", 0.265, 0.3205, 0.8145], ["O", 0.9644, 0.1039, 0.6492], ["O", 0.1549, 0.6371, 0.9788], ["O", 0.9096, 0.1616, 0.8844], ["Sc", 0.7596, 0.6167, 0.9251], ["O", 0.6452, 0.6511, 0.4441], ["O", 0.8448, 0.8484, 0.4425], ["O", 0.0606, 0.3116, 0.6244], ["O", 0.5257, 0.3065, 0.6862], ["O", 0.2512, 0.0922, 0.5813], ["O", 0.8295, 0.2427, 0.7883], ["Si", 0.7154, 0.2662, 0.5872], ["O", 0.5129, 0.3373, 0.8744], ["Sc", 0.5278, 0.9948, 0.8503], ["O", 0.4179, 0.0226, 0.8076], ["O", 0.3917, 0.5758, 0.7926], ["O", 0.7655, 0.0563, 0.9431], ["O", 0.7307, 0.2935, 0.8938], ["Sc", 0.2916, 0.0156, 0.6355], ["O", 0.0047, 0.6474, 0.8665], ["Si", 0.6413, 0.3977, 0.8785], ["O", 0.1707, 0.0148, 0.9633], ["Sc", 0.5851, 0.5631, 0.6069], ["O", 0.0723, 0.0852, 0.7213], ["Si", 0.7131, 0.1581, 0.783], ["Sc", 0.2578, 0.1314, 0.7216], ["O", 0.1199, 0.6507, 0.4366], ["O", 0.2752, 0.8563, 0.7768], ["O", 0.9811, 0.5878, 0.6028], ["Sc", 0.2646, 0.6323, 0.9224], ["O", 0.1287, 0.3978, 0.5446], ["O", 0.6122, 0.9619, 0.6778], ["Si", 0.0416, 0.1373, 0.4864], ["Si", 0.8723, 0.6141, 0.6341], ["Sc", 0.9244, 0.3847, 0.7982], ["O", 0.2814, 0.6599, 0.6931], ["O", 0.273, 0.9982, 0.5088], ["Sc", 0.203, 0.3333, 0.9219], ["O", 0.3302, 0.3339, 0.6159], ["O", 0.6936, 0.9293, 0.8658], ["O", 0.1425, 0.9453, 0.6579], ["O", 0.5416, 0.1164, 0.8954], ["Si", 0.7686, 0.8104, 0.8691], ["Sc", 0.9818, 0.4244, 0.5789], ["O", 0.6977, 0.6845, 0.8565], ["O", 0.8756, 0.4103, 0.5338], ["Sc", 0.2159, 0.3386, 0.6636]]}, "definitions": "The barrier for holes is the channel's valence edge less the insulator's, and that for electrons is the insulator's conduction edge less the channel's. By our own rule, the glass's valence edge passes over one filled level for every 20 anions, which in oxides usually puts it 0.2 to 0.7 eV under the highest, and with nitrogen can put it further. Its conduction edge passes over up to as many empty levels that are spread over fewer than ten atoms.", "run_times": ["r²SCAN and HSE06 on the channel's crystal in our DFT code (8 atoms): 44 s on 16 vCPUs (Intel Xeon).", "melt, quench and vibrations of the glass with PET-MAD, 6 runs (112 atoms): 978 to 3,005 s each on 4 vCPUs (AMD EPYC, Intel Xeon).", "r²SCAN relaxation of the glass in our DFT code, 6 runs (112 atoms): 117 to 459 s each on 16 vCPUs (AMD EPYC).", "levels of the glass in our DFT code, once with HSE06 and twice with dielectric-dependent PBE0, 6 runs (112 atoms): 226 to 379 s each on 16 vCPUs (AMD EPYC, Intel Xeon).", "melt and quench of the insulator on the channel with PET-MAD, 10 runs (244 atoms): 617 to 1,587 s each on 16 vCPUs (AMD EPYC, Intel Xeon).", "r²SCAN relaxation of the stack in our DFT code, 10 runs (244 atoms): 232 to 1,167 s each on 16 vCPUs (AMD EPYC, Intel Xeon)."]}